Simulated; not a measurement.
{"formula": "RbKI2", "space_group": "R-3m", "property": "relaxed structure and formation energy", "method": {"name": "r²SCAN+rVV10", "program": "our DFT code"}, "notes": ["A learned potential took the relaxation's first steps, and DFT finished it. No distortion of lower symmetry was looked for, except any that an order of spins or orbitals brings, so the crystal may be unstable against one.", "The values with spin–orbit coupling rest on a further run, with no atom moved. All the others leave it out. In our tests on six compounds, our DFT code and VASP differed by 0.01 eV per atom on average in the coupling's effect on the formation energy.", "The hull is built from a list of measured and predicted phases of these elements, in the same method. Most of those were relaxed by a learned potential and then loosely by DFT, which in a few left the potential's cell as it was.", "The formation energy is relative to bcc Rb, bcc K and solid I₂.", "Our list of phases has no other structure of this formula, so none was compared.", "The gap of a halide in r²SCAN+rVV10 is typically 25 to 35% too narrow, by our tests.", "With spin–orbit coupling a gap in r²SCAN+rVV10 is usually too narrow, so it needn't be nearer the real one than the gap without."], "structure": {"cell": {"a": 5.052, "c": 24.837}, "sites": [["Rb", "3a", 0, 0, 0], ["K", "3b", 0, 0, 0.5], ["I", "6c", 0, 0, 0.246]], "relaxed_in": "r²SCAN+rVV10", "before_relaxation": {"source": "a calculated one from the Alexandria database", "space_group": "R-3m", "cell": {"a": 5.171, "c": 25.368}, "sites": [["Rb", "3a", 0, 0, 0], ["K", "3b", 0, 0, 0.5], ["I", "6c", 0, 0, 0.2464]]}}, "values": {"formation_energy_eV_per_atom": -1.701, "energy_above_hull_meV_per_atom": 1, "cohesive_energy_eV_per_atom": 2.87, "band_gap_eV": 4.49, "gap_is_direct": true, "least_direct_gap_eV": 4.49, "density_g_per_cm3": 3.43, "volume_Å3_per_atom": 45.76, "magnetic_order": "none", "formation_energy_with_spin_orbit_eV_per_atom": -1.687, "band_gap_with_spin_orbit_eV": 4.17, "least_direct_gap_with_spin_orbit_eV": 4.17, "dimensions_of_bonding": 3, "is_polar": false, "nearest_neighbours_Å": {"K–I": 3.52, "Rb–I": 3.64}, "neighbours": {"Rb": "6 I at 3.64 Å [RbI₆ octahedron]", "K": "6 I at 3.52 Å [KI₆ octahedron]", "I": "3 K at 3.52 Å and 3 Rb at 3.64 Å"}, "lowest_mixture_of_other_formulas": [{"formula": "KI", "space_group": "Fm-3m", "share_of_atoms": 0.5, "formation_energy_eV_per_atom": -1.693, "structure_is_from": "the Materials Project"}, {"formula": "RbI", "space_group": "Fm-3m", "share_of_atoms": 0.5, "formation_energy_eV_per_atom": -1.71, "structure_is_from": "the Materials Project"}], "energy_above_that_mixture_meV_per_atom": 1}, "notes_on_the_results": {"notes": ["The relaxed crystal is itself among the listed phases, one from Alexandria.", "No moments survive from a start with parallel spins.", "The band gap is direct, at Γ."], "on_the_method": {"known_error": "On compounds with a large volume per atom in our tests, it missed measured formation enthalpies by 0.06 eV per atom and volumes by 1.7% on average. Its competing phases and elements may have used any of our builds. Put on one zero, their energies agreed within 0.13 meV per atom in nine of ten, but about one magnetic run in fifty ended in another state."}}, "run_times": {"relaxation_and_ground_state": ["The learned potential PET-MAD, first guess at the structure, which DFT may not use (4 atoms): 15 s on 4 vCPUs (AMD EPYC).", "Our DFT code, r²SCAN+rVV10 single point, 2 runs (4 atoms): 6 s (49 k-points, spin-polarised) and 7 s (32 k-points) on 4 vCPUs (Intel Xeon).", "Our DFT code, r²SCAN+rVV10 relaxation, 2 runs (4 atoms): 11 s (242 k-points, 2 steps) and 12 s (49 k-points, 6 steps) on 4 vCPUs (Intel Xeon).", "Our DFT code, r²SCAN+rVV10 single point with band energies, 2 runs (4 atoms, 49 k-points): 6 s (bands at 3 k-points) and 12 s (bands at 35 k-points) on 4 vCPUs (Intel Xeon).", "Our DFT code, r²SCAN+rVV10+SOC single point with band energies (4 atoms, 32 k-points, bands at 8 k-points): 13 s on 4 vCPUs (Intel Xeon).", "Our DFT code, r²SCAN+rVV10+SOC single point with band energies (4 atoms, 32 k-points, with a search for the band edges over many further k-points): 8 s on 16 vCPUs (Intel Xeon).", "Together these used 7.6 vCPU-minutes."]}}